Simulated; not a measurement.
{"formula": "LaY3S6", "space_group": "P2_1/m", "property": "band gap under pressure", "method": {"name": "r²SCAN, from cells of slightly less and more volume with the shape and atoms relaxed, at 0 K", "program": "dft", "known_error": "In our tests of r²SCAN on nine mostly stiff crystals without moments, the gap's dE/d ln V was on average 1.0 eV from the measured one and its dE/dP 7 meV per GPa, though a soft crystal's error per GPa can be many times that."}, "notes": ["The remaining notes are on the crystal's structure and ground state.", "The gap in r²SCAN is typically 20 to 30% too narrow, by our tests."], "values": {"gap_slope_with_pressure_meV_per_GPa": -36.2, "gap_slope_with_log_volume_eV": 2.69, "least_direct_gap_slope_with_log_volume_eV": 2.69, "hydrostatic_bulk_modulus_GPa": 74.5}, "structure": {"cell": {"a": 11.122, "b": 4.021, "c": 11.392, "beta": 108.75}, "sites": [["La", "2e", 0.0506, 0.25, 0.1949], ["Y", "2e", 0.1614, 0.25, 0.5876], ["Y", "2e", 0.4439, 0.25, 0.333], ["Y", "2e", 0.6794, 0.25, 0.0016], ["S", "2e", 0.1196, 0.25, 0.9628], ["S", "2e", 0.3938, 0.25, 0.5571], ["S", "2e", 0.4776, 0.25, 0.1109], ["S", "2e", 0.7315, 0.25, 0.7709], ["S", "2e", 0.8031, 0.25, 0.2514], ["S", "2e", 0.9179, 0.25, 0.5925]], "relaxed_in": "r²SCAN", "starting_structure": "a calculated one from the Materials Project"}, "ground_state": {"method": "r²SCAN", "program": "dft", "energy_above_hull_meV_per_atom": 0, "band_gap_eV": 1.42, "magnetic_order": "none"}, "notes_on_the_results": {"notes": ["With 2% less and more volume (steps of 0.02 in ln V), and the shape and atoms relaxed, the pressure changes by +1.55 and −1.42 GPa, which is a bulk modulus of 74.5 GPa. Each 1% of volume changes a by 0.37%, b by 0.35% and c by 0.26%, and the angles too.", "The r²SCAN gap changes by −55 meV when squeezed and by +52 meV when stretched, so dE/d ln V is 2.69 eV and dE/dP is −36.2 meV per GPa.", "The gap stays direct, so the least direct gap has nearly the same slope."]}, "run_times": {"this_property": ["r²SCAN relaxation in a fixed cell, 7 runs (20 atoms, 84 k-points): from 14 s (3 steps) to 26 s (5 steps) on 16 vCPUs (AMD EPYC), summing to 2.3 min.", "r²SCAN single point with band energies, 3 runs (20 atoms, bands at 32 k-points): from 7 s to 9 s (both of those: 20 k-points) on 16 vCPUs (AMD EPYC), summing to 24 s.", "Together these used 43 vCPU-minutes."]}}